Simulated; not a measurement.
{"formula": "Ti2CrMnIr2Al2", "space_group": "P-4m2", "property": "Bader charges", "method": {"name": "r²SCAN, with Bader's analysis of the density", "program": "our DFT code", "known_error": "In our tests on over 100 crystals, our DFT code's and VASP's mean charges of an element differed by 0.01 e in the median, and by about 0.3 e at most, in perchlorates, where our DFT code's match a calculation with all the electrons."}, "notes": ["Sites are numbered by element in the order of the structure's list, and are given only where an element's atoms differ by 0.05 e or more.", "A Bader charge is not an oxidation state: in a salt it's usually smaller, and in an alloy it also counts how the atoms share the space.", "Our own script averages the atoms' charges, and gives any maximum of the density on a bond between two like atoms of a non-metal or metalloid to those atoms.", "The values leave out spin–orbit coupling.", "The remaining notes are on the crystal's structure and ground state.", "r²SCAN can choose the wrong magnetic order, or give one to a crystal that really has none."], "caution": "The crystal's structure or ground state is in some doubt; see the notes after the results.", "structure": {"cell": {"a": 4.266, "c": 6.089}, "sites": [["Ti", "2g", 0, 0.5, 0.2638], ["Cr", "1a", 0, 0, 0], ["Mn", "1c", 0.5, 0.5, 0.5], ["Ir", "1b", 0.5, 0.5, 0], ["Ir", "1d", 0, 0, 0.5], ["Al", "2g", 0, 0.5, 0.7405]], "relaxed_in": "r²SCAN", "starting_structure": "a calculated one from the Open Quantum Materials Database"}, "values": {"mean_charges_e": {"Ti": 1.43, "Cr": 0.3, "Mn": -0.47, "Ir": -3.19, "Al": 1.85}, "charges_of_unlike_sites_e": {"Ir1": -3.12, "Ir2": -3.26}, "mean_basin_volumes_Å3": {"Ti": 9.1, "Cr": 12.8, "Mn": 14.0, "Ir": 26.9, "Al": 6.0}}, "ground_state": {"method": "r²SCAN", "program": "our DFT code", "energy_above_hull_meV_per_atom": 0, "magnetic_order": "antiferromagnetic"}, "notes_on_the_results": {"notes": ["The remaining notes are on the crystal's structure and ground state.", "Calculated moments can open a gap as narrow as this crystal's in one that is really a metal, as r²SCAN's do in TaSe₂, though a real gap may also be wider."]}, "run_times": {"this_property": ["Our DFT code, r²SCAN single point with Bader charges (16 atoms, 180 k-points, spin-polarised): 39 s on 16 vCPUs (AMD EPYC)."]}}